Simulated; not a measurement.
{"formula": "BaFeN3", "space_group": "Cmcm", "property": "dielectric response", "method": {"name": "r²SCAN finite displacements for the vibrations and the Born charges, by forces and Berry phases, and HSE06 perturbation theory for the electronic permittivity, at 0 K, in its magnetic order", "program": "dft", "known_error": "In our tests of this method on magnetic insulators in which HSE06 gave a value, most of them with a U, the electronic permittivity was typically 5% from the measured one (12 crystals, whose mean errors reached 10%), and the static one typically 7% (15, many measured at room temperature, whose mean errors reached 21%)."}, "notes": ["Perturbation theory here doesn't take r²SCAN with spin, so the electronic permittivity is HSE06's, on the same structure.", "The indices and the reflectance, at normal incidence, hold well below the gap and above the vibrations, and the polarisability is by Clausius and Mossotti's relation. A single permittivity is a mean over directions, and the single index and the reflectance follow from the mean electronic permittivity. The principal indices are listed lowest first, and the birefringence is their spread.", "Tensors have x along a and y in the plane of a and b, and a Born tensor is that of the atom at its site's listed position, with a row for each direction of the field. An element's sites are numbered in the structure's order.", "The listed frequencies are harmonic, at Γ and transverse, with each degenerate set given once, and a negative one is imaginary. Stability away from Γ wasn't calculated.", "The remaining notes are on the crystal's structure and ground state.", "r²SCAN can choose the wrong magnetic order, or give one to a crystal that really has none."], "caution": "Some of these results are doubtful; see the notes after them.", "structure": {"cell": {"a": 4.163, "b": 12.613, "c": 5.78}, "sites": [["Ba", "4c", 0, 0.3789, 0.25], ["Fe", "4c", 0, 0.0868, 0.25], ["N", "4a", 0, 0, 0], ["N", "8g", 0.1478, 0.6785, 0.25]], "relaxed_in": "r²SCAN", "starting_structure": "a calculated one from the Alexandria database"}, "values": {"static_permittivity": null, "electronic_permittivity": 8.08, "ionic_permittivity": null, "refractive_index": 2.84, "principal_refractive_indices": [2.349, 2.734, 3.352], "birefringence": 1.002, "reflectance_below_the_gap": 0.23, "electronic_polarisability_Å3_per_formula_unit": 12.7, "static_permittivity_tensor": null, "electronic_permittivity_tensor": [[11.2, 0, 0], [0, 5.52, 0], [0, 0, 7.47]], "born_charges_e": [{"site": "Ba", "mean": 2.9, "tensor": [[2.82, 0, 0], [0, 2.81, 0], [0, 0, 3.06]]}, {"site": "Fe", "mean": 1.92, "tensor": [[1.03, 0, 0], [0, 0.95, 0], [0, 0, 3.78]]}, {"site": "N1", "mean": -2.65, "tensor": [[-1.72, 0, 0], [0, -1.47, -0.45], [0, -1.56, -4.76]]}, {"site": "N2", "mean": -1.08, "tensor": [[-1.07, 2.7, 0], [-2.72, -1.15, 0], [0, 0, -1.04]]}], "infrared_active_frequencies_cm-1": [-99, 107, 110, 137, 145, 270, 346, 393, 410, 460, 760, 825, 1516], "permittivity_that_each_adds": null, "other_optical_frequencies_cm-1": [54, 86, 101, 113, 157, 234, 235, 261, 301, 315, 323, 424, 451, 1559], "highest_polar_longitudinal_frequency_cm-1": 1555}, "ground_state": {"method": "r²SCAN", "program": "dft", "energy_above_hull_meV_per_atom": 0, "magnetic_order": "antiferromagnetic"}, "notes_on_the_results": {"notes": ["The static permittivity is too unsure to count as a result. A vibration at Γ is imaginary, at 99i cm⁻¹, so in r²SCAN the crystal would distort, unless zero-point motion or heat holds it. The ions' response holds only at a minimum. Moving the atoms along the vibration at 99i cm⁻¹ would lower the space group to Ama2. From the electrons and the real vibrations alone, the static permittivity would be 12.9 along a, 11.0 along b and 24.0 along c, with a mean of 16.0. That leaves out a polar vibration that came out imaginary or at zero, so a real crystal's value may be far higher for a field along that vibration's dipole.", "The lowest optical vibration's kinetic energy is 97% N, and the highest one's 100% N.", "By site, the lowest vibration's kinetic energy is 58% N2 and 38% N1.", "Where the gap without exact exchange is narrow or closed, as it is here, HSE06's electronic permittivity can be far off.", "Whether it has a gap depends on its magnetic state, since it is a metal in at least one other that was tried.", "The structure's symmetry forbids piezoelectricity.", "For comparison, the crystal was relaxed again and calculated wholly in PBEsol, with a U of 3.5 eV on Fe. Its volume there is 1.3% smaller. Its gap on the k-mesh is then 0.40 eV. That gives a mean electronic permittivity of 16.28 and no firm static one, with the lowest vibration at 114i cm⁻¹. That relaxation, and any run in PBEsol with phonons or Berry phases, count in this record's times, but not in its values.", "The remaining notes are on the crystal's structure and ground state.", "Without a U, the gap in r²SCAN of a compound with moments on an open d shell can be several times too narrow."]}, "run_times": {"this_property": ["r²SCAN finite-difference Γ-point phonons with their ground state (10 atoms, 270 k-points, spin-polarised): 5.5 min on 16 vCPUs (Intel Xeon).", "r²SCAN single point with Berry-phase polarisation, 13 runs (10 atoms, 567 k-points, spin-polarised): 23 to 76 s each on 16 vCPUs (Intel Xeon), summing to 9.3 min.", "HSE06 single point (10 atoms, 48 k-points, spin-polarised): 57 s on 16 vCPUs (Intel Xeon).", "HSE06 DFPT permittivity and Born charges with their ground state (10 atoms, 48 k-points, further k-points of its own for the field's response, spin-polarised): 5.3 min on 32 vCPUs (Intel Xeon).", "PBEsol+U single point, 6 runs (10 atoms, spin-polarised): from 10 s (48 k-points, light settings) to 50 s (384 k-points) on 4 vCPUs (Intel Xeon), summing to 2.5 min.", "PBEsol+U search for the lowest filling of the orbitals, 2 runs (10 atoms, 36 k-points, spin-polarised, light settings): 13 to 14 s each on 4 vCPUs (Intel Xeon).", "PBEsol+U relaxation (10 atoms, 144 k-points, spin-polarised, 6 steps): 14 s on 16 vCPUs (Intel Xeon).", "PBEsol+U single point with band energies (10 atoms, 270 k-points, bands at 153 k-points, spin-polarised): 27 s on 16 vCPUs (Intel Xeon).", "PBEsol+U single point with band energies, 2 runs (10 atoms, 270 k-points, spin-polarised): 31 s (bands at 18 k-points) and 31 s (bands at 10 k-points) on 4 vCPUs (Intel Xeon).", "PBEsol+U DFPT Γ-point phonons, permittivity and Born charges with their ground state (10 atoms, 270 k-points, 768-point k-mesh for the density and further k-points of its own for the field's response, spin-polarised): 8.9 min on 16 vCPUs (Intel Xeon).", "Together these used 9.8 vCPU-hours."]}}